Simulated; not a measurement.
{"title": "A matched pair for the selective deposition of HfO₂: Hf(MeCp)₂Me(OMe), with no inhibitor, on hydroxylated Si and on SiO₂", "precursor": "Hf(MeCp)₂Me(OMe) [methoxo(methyl)bis(methylcyclopentadienyl)hafnium]", "series": ["Selective deposition: Hf(MeCp)₂Me(OMe) [methoxo(methyl)bis(methylcyclopentadienyl)hafnium], with no inhibitor, on two surfaces. The first is each member in turn, and the second is amorphous SiO₂ with 4.1 OH per nm²", "Selective deposition: each precursor, with no inhibitor, on two surfaces. The first is Si(100)-(2×1), with one OH and one H on each dimer, and every OH on the same side of the row, and the second is amorphous SiO₂ with 4.1 OH per nm²"], "method": "Plane-wave PAW DFT, on periodic slabs. Learned potentials quenched any glass and proposed the poses and paths, and r²SCAN+rVV10 refined the lowest, so it gives the structures, bond lengths and charges. The other functionals' energies are single points on those structures, with hybrids only where the slab has a gap. A lower pose or path may exist, and only a few sorts of first reaction were searched.", "known_errors": "Such calculations failed our test of whether they predict a measured selectivity. A kinetic rule, which we fixed beforehand, turned their energies into a call of growth on one surface, on the other, or with no selectivity. It was right for 22 of 50 published cases (44%), where always saying “no selectivity” is right for 25. Of the 25 selective cases it got 6 and had 3 backwards, and it called 9 of the other 25 selective. Where all the functionals agreed it was right for 19 of 38. On 24 further cases it got 11, as does that same guess. This tests the slabs, the energies and that rule together, and says nothing of any one energy's accuracy. The simpler comparisons of rates that are given here weren't tested themselves, and neither they nor the methods' agreement should be read as a forecast of whether or where a film grows. Each surface is one small, ideal patch, which is taken to stay as it is. A rate is that of the most reactive site that was found, however scarce, so a face with few such sites can seem as reactive as one with many. Steps, grain boundaries, dirt, later reactions, the precursor's decomposition in the gas and the growth of nuclei are left out, so a ratio of first steps' rates isn't a film's selectivity. This method's transition states missed our check against measurements: r²SCAN+rVV10 put 18 of 19, mostly of small molecules on silicon and metals, lower against the gas than experiments do, and was off by 0.38 eV on average (76% of their mean size, or 3.7 decades in a rate at 250 °C), and rev-vdW-DF2 by 0.30 eV (59%). A second check judged r²SCAN+rVV10's mean errors by pass marks that we fixed beforehand. Its measurements are mostly of small molecules, and its desorptions mostly of weakly bound ones, near 200 K. The 55 free-energy barriers to desorption from metals were 22% off, mostly too high, which passes, but is no better than guessing one value for all (rev-vdW-DF2 was 30% off, mostly too low, and misses). Without Au and Ag r²SCAN+rVV10's error is 32%, which would miss. The 31 on bare oxides and graphite were 18% off, which passes (rev-vdW-DF2 was 29% off, and misses). The 20 prefactors of desorption were 1.5 decades off, mostly too high, which only just passes, but is no better than guessing one value for all. The 16 free-energy barriers to a first reaction on metals were 26% off, mostly too low, which misses (rev-vdW-DF2 was 26% off, mostly too low, and misses). The 14 free-energy barriers to a layer's decomposition on metals were 51% off, mostly too high, which misses, and is no better than guessing one value for all (rev-vdW-DF2 was 50% off, and misses). The worst was four times too high, in a perfect layer that left its fragments no free site, and 3 more layers gave no value. The 10 chances that a precursor reacts at a collision were 4.2 decades off, too high in 8, which misses, and is no better than guessing one value for all (rev-vdW-DF2 was 4.0 decades off, too high in 8, and misses). About half of those references are our estimates from the dose that saturates a face, whereas the calculation is for its best site. The 12 chances that H₂ or CH₄ reacts at a collision with a metal were 1.6 decades off, too high in 12, which passes (rev-vdW-DF2 was 1.0 decades off, too high in 10, and passes). The 43 full layers' densities were 27% off, which misses. On metals the outcome was right for 42 of 43 molecules that react on heating, and 18 of 27 that leave whole, which misses. Another 5 of its slowest cases hadn't ended. No rate was checked for a precursor of Mo, Ru or Hf, on a native oxide, or for any precursor on a layer. The SiO₂ slab isn't in its lowest form. The values here count from the slab as it was prepared, unless they say otherwise.", "definitions": "Energies are electronic ones, in eV, with no zero-point term. A binding energy, a top and a reaction energy count from the surface and the molecule apart, and are negative where they lie lower. A reaction's top is its highest saddle, or what stands in for one, and its products may lie higher still. Its barrier is that top above the whole molecule's bound state, as it's given. No barrier was searched between that state and the gas or a path's start, so the desorption barrier is taken as the binding's size. A reaction's values are those of the site where its path was followed, and its product may lie lower at another. A table of the fastest reaction's rates takes each method's own fastest at each temperature. A star marks what is bound to the surface, and ·H a molecule or ligand that has taken up a hydrogen.", "rates": {"about": "Rates are by transition-state theory, from each named method's energies on r²SCAN+rVV10's structures, with a value for each temperature. The spread is the range of the methods' logarithms. rev-vdW-DF2 and optB88-vdW are close kin, so their agreement shows little. Gases are ideal, with their translation, rigid rotation, symmetry number and spin. Calculated vibrations are r²SCAN+rVV10's harmonic ones, of the whole molecule and of the surface's light atoms that it engages. A small imaginary one counts as real, and any under 50 cm⁻¹ is raised to that. Estimated vibrations come from a rule of ours, which turns a gas's rigid motions into soft vibrations and is fitted to calculated ones, so their prefactors are only typical ones. On 919 calculated states, most of them outside that fit, it misses the free energy's thermal part by 12% on average (about 13-fold in a rate at 280 °C), and by far more with bulky ligands, so it's shifted to match a like calculated state where there is one. Every site is taken to cover 0.2 nm², to match the calculated one, to ignore its neighbours and to trap each molecule that strikes it while it's empty. Desorption follows from that by detailed balance. “At once” marks a constant over kT/h, about 10¹³ s⁻¹, where this theory fails and no spread is given. A reaction's rate is how fast an unreacted site is converted for good, if that were its only reaction. A product can fall back until its by-product leaves, or until a further step uses it up, which is assumed to take a second. Only the time that a site spends unreacted is counted, so a rate can exceed that step's. The rate includes the wait for a molecule, so it can't exceed the collisions, and methods that all reach that limit may still differ on the barrier. Tunnelling, other conformers and a weakly bound molecule's free gliding are left out, so the spread isn't the whole error. These are single steps on an ideal face, and not rates of growth.", "celsius": [150, 250, 350], "pressures_Pa": {"precursor": 10}}, "surfaces": {"hydroxylated Si": {"is": "Si(100)-(2×1), with one OH and one H on each dimer, and every OH on the same side of the row", "slab's_band_edges_from_the_vacuum_eV": {"r²SCAN+rVV10": {"highest_filled": -4.92, "lowest_empty": -3.38}, "HSE06-D3(BJ)": {"highest_filled": -5.22, "lowest_empty": -3.23}}}, "SiO₂": {"is": "amorphous SiO₂ with 4.1 OH per nm²", "note": "This is one patch of 1.5 nm² of one glass, whose sites differ from each other and from other patches'. It has strained small rings, and hollows about 5 Å deep.", "its_form_here": "These are the values of another form of the surface, 0.02 eV below the prepared one in r²SCAN+rVV10, to which it relaxed once a molecule was taken off.", "slab's_band_edges_from_the_vacuum_eV": {"r²SCAN+rVV10": {"highest_filled": -7.93, "lowest_empty": -1.73}, "HSE06-D3(BJ)": {"highest_filled": -8.87, "lowest_empty": -1.54}}}}, "precursor_on_the_clean_surfaces": {"hydroxylated Si": {"cell": "1.18 nm², 84 atoms before the gas, 2×2 k-points and 540 eV", "whole_molecule": {"held_by": "2 hydrogen bonds between its O and the face's H", "shortest_distances_Å": {"its O to the face's H": 1.74}, "its_most_stretched_bond": "Hf–O, by 4%", "binding_energy_eV": {"r²SCAN+rVV10": -1.06, "rev-vdW-DF2": -0.96, "optB88-vdW": -1.23, "HSE06-D3(BJ)": -1.11, "ωB97M-V": -1.13, "spread": "0.27 eV (25%)"}, "vibrations": "calculated", "desorption": {"log10_prefactor_per_second_at_250_C": 20.2, "log10_rate_constant_per_second": {"r²SCAN+rVV10": [8.7, 10.9, 12.4], "rev-vdW-DF2": [9.9, 11.9, "at once"], "optB88-vdW": [6.8, 9.4, 11.1], "HSE06-D3(BJ)": [8.2, 10.5, 12.0], "ωB97M-V": [7.9, 10.3, 11.9], "spread": [3.1, 2.5, null]}}}, "fastest_reaction_by_r²SCAN+rVV10_at_250_C": {"equation": "O–H* + Hf(MeCp)₂Me(OMe) → O–Hf(MeCp)₂Me* + MeOH", "sort": "exchange of its OMe with the face's O–H", "lengths_at_its_top_Å": {"O–H, parting": 1.13, "H–O, forming": 1.26, "Hf–O, forming": 2.28}, "barrier_eV": {"r²SCAN+rVV10": 0.5, "rev-vdW-DF2": 0.48, "optB88-vdW": 0.48, "HSE06-D3(BJ)": 0.45, "ωB97M-V": 0.5, "spread": "0.05 eV (10%)"}, "top_eV": {"r²SCAN+rVV10": -0.56, "rev-vdW-DF2": -0.48, "optB88-vdW": -0.74, "HSE06-D3(BJ)": -0.66, "ωB97M-V": -0.63, "spread": "0.26 eV (46%)"}, "reaction_energy_with_the_by_product_in_the_gas_eV": {"r²SCAN+rVV10": -0.49, "rev-vdW-DF2": -0.44, "optB88-vdW": -0.64, "HSE06-D3(BJ)": -0.71, "ωB97M-V": -0.69, "spread": "0.27 eV (55%)"}, "desorption_barrier_of_the_by_product_eV": {"r²SCAN+rVV10": 0.72, "rev-vdW-DF2": 0.68, "optB88-vdW": 0.78, "HSE06-D3(BJ)": 0.68, "ωB97M-V": 0.72, "spread": "0.10 eV (14%)"}, "vibrations": "calculated", "log10_prefactor_per_second_at_250_C": 11.6}, "log10_rate_of_the_fastest_reaction_per_site_per_second": {"r²SCAN+rVV10": [1.8, 0.5, -0.3], "rev-vdW-DF2": [0.9, -0.2, -0.9], "optB88-vdW": [3.8, 2.3, 1.2], "HSE06-D3(BJ)": [2.9, 1.5, 0.5], "ωB97M-V": [2.6, 1.2, 0.2], "spread": [2.9, 2.5, 2.1]}, "other_reactions": [{"equation": "O–H* + Hf(MeCp)₂Me(OMe) → O–Hf(MeCp)₂(OMe)* + CH₄", "r²SCAN+rVV10": {"top_eV": -0.45, "reaction_energy_with_the_by_product_in_the_gas_eV": -2.62}}]}, "SiO₂": {"cell": "1.45 nm², 101 atoms before the gas, 1×1 k-points and 540 eV", "whole_molecule": {"held_by": "1 hydrogen bond between its O and the face's H", "shortest_distances_Å": {"its O to the face's H": 1.56}, "its_most_stretched_bond": "Hf–O, by 4%", "bader_charge_of_the_bound_molecule_e": 0.09, "binding_energy_eV": {"r²SCAN+rVV10": -1.55, "rev-vdW-DF2": -1.45, "optB88-vdW": -1.84, "HSE06-D3(BJ)": -1.7, "ωB97M-V": -1.61, "spread": "0.39 eV (25%)"}, "vibrations": "calculated", "desorption": {"log10_prefactor_per_second_at_250_C": 20.0, "log10_rate_constant_per_second": {"r²SCAN+rVV10": [2.6, 6.0, 8.2], "rev-vdW-DF2": [3.8, 6.9, 9.0], "optB88-vdW": [-0.9, 3.1, 5.8], "HSE06-D3(BJ)": [0.8, 4.5, 6.9], "ωB97M-V": [1.9, 5.4, 7.7], "spread": [4.7, 3.8, 3.2]}}}, "fastest_reaction_by_r²SCAN+rVV10_at_250_C": {"equation": "O–H* + Hf(MeCp)₂Me(OMe) → O–Hf(MeCp)₂(OMe)* + CH₄", "doubts": ["Some of these results are doubtful; see the notes after them."], "sort": "exchange of its Me with the face's O–H", "lengths_at_its_top_Å": {"O–H, parting": 1.29, "Hf–C, parting": 2.41, "H–C, forming": 1.38, "Hf–O, forming": 3.57}, "barrier_eV": {"r²SCAN+rVV10": 0.81, "rev-vdW-DF2": 0.73, "optB88-vdW": 0.78, "HSE06-D3(BJ)": 0.91, "ωB97M-V": 1.0, "spread": "0.27 eV (33%)"}, "top_eV": {"r²SCAN+rVV10": -0.73, "rev-vdW-DF2": -0.72, "optB88-vdW": -1.06, "HSE06-D3(BJ)": -0.8, "ωB97M-V": -0.61, "spread": "0.45 eV (62%)"}, "reaction_energy_with_the_by_product_in_the_gas_eV": {"r²SCAN+rVV10": -2.88, "rev-vdW-DF2": -2.74, "optB88-vdW": -3.15, "HSE06-D3(BJ)": -2.94, "ωB97M-V": -2.95, "spread": "0.41 eV (14%)"}, "desorption_barrier_of_the_by_product_eV": "The products lie under 0.1 eV higher apart than where the path ended, which may be a strained state.", "vibrations": "calculated and estimated", "log10_prefactor_per_second_at_250_C": 12.4, "notes_on_the_results": {"doubts": ["Another proposed path, which might be lower, came to nothing in DFT."]}}, "log10_rate_of_the_fastest_reaction_per_site_per_second": {"r²SCAN+rVV10": [3.4, 3.3, 2.2], "rev-vdW-DF2": [3.9, 3.1, 2.1], "optB88-vdW": [3.7, 4.1, 4.0], "HSE06-D3(BJ)": [2.4, 3.6, 2.7], "ωB97M-V": [2.5, 2.9, 1.7], "spread": [1.5, 1.2, 2.3]}, "other_reactions": [{"equation": "O–H* + Hf(MeCp)₂Me(OMe) → O–Hf(MeCp)₂Me* + MeOH", "r²SCAN+rVV10": {"top_eV": -0.81, "reaction_energy_with_the_by_product_in_the_gas_eV": -1.07}}]}}, "comparison": {"about": "These are calculated steps on ideal slabs, and no forecast of whether or where a film grows, even where the methods agree. A rule that we built on such steps called 22 of 50 published cases of selective deposition rightly (44%), where always saying “no selectivity” gets 25. What follows comes from the same states as the rates above. The precursor's uptake is how often an empty site gains it for at least a second. Where the bound molecule stays that long, every collision is assumed to count, less any that a calculated saddle before that state turns back. Otherwise it's the collisions times the chance of its likeliest reaction that leaves its central atom there. It has a range where a product can fall back or carry that atom off, or where the whole molecule, if it ignored its neighbours, would fill most sites but leaves within a second, as the further step that uses that state up takes a second or no time. Where r²SCAN+rVV10 has a by-product leave within that second, its calculated exit is the further step, and gives no range.", "log10_of_the_precursor's_uptake_on_hydroxylated Si_over_that_on_SiO₂": {"r²SCAN+rVV10": [-2.3, -2.7, -2.5], "rev-vdW-DF2": [-3.2, -3.3, -3.0], "optB88-vdW": [-0.4, -1.8, -2.8], "HSE06-D3(BJ)": [-1.2, -2.2, -2.2], "ωB97M-V": [-1.4, -1.7, -1.4], "spread": [2.8, 1.6, 1.6]}, "at_250_C": "By r²SCAN+rVV10, on hydroxylated Si the precursor is taken up by reacting (O–H* + Hf(MeCp)₂Me(OMe) → O–Hf(MeCp)₂Me* + MeOH), at about 10^1 s⁻¹. On SiO₂ the precursor is taken up by reacting (O–H* + Hf(MeCp)₂Me(OMe) → O–Hf(MeCp)₂(OMe)* + CH₄), at about 10^3 s⁻¹. Its calculated uptake is at least tenfold faster on SiO₂ by all 5 methods. It's over 1 s⁻¹ on both by r²SCAN+rVV10, optB88-vdW, HSE06-D3(BJ) and ωB97M-V."}, "run_times": {"about": "Measured hours of all the calculations that this pair draws on, most of which other records share. A card is a GPU.", "programs": ["dft", "dft", "PET-MAD-S 1.6.0", "simple-dftd3 1.7"], "r²SCAN+rVV10": {"core_hours": 343.05}, "rev-vdW-DF2": {"core_hours": 11.95}, "optB88-vdW": {"core_hours": 8.26}, "HSE06-D3(BJ)": {"core_hours": 49.0, "card_hours": 0.05}, "ωB97M-V": {"core_hours": 135.56, "card_hours": 0.12}, "searches, and other runs": {"core_hours": 216.98, "card_hours": 0.23}}}